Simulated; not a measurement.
{"formula": "Sc4CPS2", "space_group": "P2/m", "property": "orbital make-up of the electronic states", "method": {"name": "r²SCAN, with Löwdin's projections of the states", "program": "our DFT code", "known_error": "In our tests on 61 crystals, our DFT code and VASP agreed within 0.05 eV on a centre and 1 point on a share nine times in ten, but another choice of orbitals often changes a share by 10 to 60% of itself, and typically moves a centre by 0.1 eV, or by 0.3 for an early metal's d and 0.7 for a metal's p."}, "notes": ["Our DFT code projects the states on free atoms' orbitals, made orthogonal by Löwdin's method, and our own script averages over energy, so counts and shares are approximate.", "A shell's centre is the mean energy of the middle 80% of its filled states, over all its element's atoms, and its marks are the means around their 10% and 90% points. Its count includes its share of the bonds, so a formally empty shell has one too.", "Energies are from the Fermi level, and states are counted down to −17 eV. A shell may have gaps between its marks, so its centre is a mean and needn't be a level. Weight in a distant band can pull a mark far out, and the centre too.", "Densities of states are of both spins, and are converged to about 5%, except beside narrow peaks and in dips. Those at the Fermi level are averaged over about 0.1 eV, so beside a steep edge they take in its tail.", "The rest of the states lies in shells that aren't named, such as most elements' outer s, or in no orbital, as between the atoms. Most metals' empty p shells aren't projected on, so their neighbours' counts and shares take in part of that weight.", "The d shell of Sc is wide enough to take in part of the neighbours' states, so its weight in the filled states and at the Fermi level can be too high."], "structure": {"cell": {"a": 6.276, "b": 3.582, "c": 6.329, "beta": 109.06}, "sites": [["Sc", "2m", 0.2338, 0, 0.7742], ["Sc", "2n", 0.2206, 0.5, 0.2169], ["C", "1a", 0, 0, 0], ["P", "1e", 0.5, 0.5, 0], ["S", "1f", 0, 0.5, 0.5], ["S", "1g", 0.5, 0, 0.5]], "relaxed_in": "r²SCAN", "starting_structure": "a calculated one from the Alexandria database"}, "values": {"filled_shells": {"Sc 3d": {"electrons_per_atom": 1.8, "centre_eV": -3.48, "lower_mark_eV": null, "upper_mark_eV": -1.0}, "C 2p": {"electrons_per_atom": 3.5, "centre_eV": -2.34, "lower_mark_eV": -3.7, "upper_mark_eV": -1.8}, "P 3p": {"electrons_per_atom": 4.0, "centre_eV": -3.41, "lower_mark_eV": -5.2, "upper_mark_eV": -2.2}, "S 3p": {"electrons_per_atom": 4.8, "centre_eV": -4.77, "lower_mark_eV": -6.1, "upper_mark_eV": -3.0}}, "states_at_the_fermi_level_per_eV_per_atom": 0.23, "mean_states_per_eV_per_atom_in_ranges_from_the_fermi_level": {"−1.5 to 0 eV": 0.099, "−0.3 to 0 eV": 0.19, "0 to 0.3 eV": 0.31, "0 to 1.5 eV": 0.44}, "shares_at_the_fermi_level_percent": {"Sc 3d": 83, "S 3p": 5, "P 3p": 3, "C 2p": 3, "the rest": 5}, "states_at_the_fermi_level_per_eV_per_atom_of_its_element": {"Sc 3d": 0.38, "C 2p": 0.054, "P 3p": 0.056, "S 3p": 0.047}}, "ground_state": {"method": "r²SCAN", "program": "our DFT code", "energy_above_hull_meV_per_atom": 37, "magnetic_order": "none"}, "notes_on_the_results": {"notes": ["Part of Sc 3d lies far down, among the s bands, which pull its lower mark down to −9.0 eV, so that isn't given as a value.", "Within 1.5 eV of the Fermi level the density of states, per eV and atom and averaged over about 0.1 eV, is highest (0.73) at the upper end of that range. Within 1.5 eV of the Fermi level it is lowest (0.024) at −1.10 eV."]}, "run_times": {"this_property": ["Our DFT code, r²SCAN single point with density of states (8 atoms, 360 k-points, 2,178-point k-mesh for the density of states): 24 s on 16 vCPUs (AMD EPYC)."]}}